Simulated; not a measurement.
{"formula": "LaPd4Cu2", "space_group": "I4/mmm", "property": "orbital make-up of the electronic states", "method": {"name": "r²SCAN, with Löwdin's projections of the states", "program": "our DFT code", "known_error": "In our tests on 61 crystals, our DFT code and VASP agreed within 0.05 eV on a centre and 1 point on a share nine times in ten, but another choice of orbitals often changes a share by 10 to 60% of itself, and typically moves a centre by 0.1 eV, or by 0.3 for an early metal's d and 0.7 for a metal's p."}, "notes": ["Our DFT code projects the states on free atoms' orbitals, made orthogonal by Löwdin's method, and our own script averages over energy, so counts and shares are approximate.", "A shell's centre is the mean energy of the middle 80% of its filled states, over all its element's atoms, and its marks are the means around their 10% and 90% points. Its count includes its share of the bonds, so a formally empty shell has one too.", "Energies are from the Fermi level, and states are counted down to −12 eV, or −17 for La 5d. A shell may have gaps between its marks, so its centre is a mean and needn't be a level. Weight in a distant band can pull a mark far out, and the centre too.", "Densities of states are of both spins, and are converged to about 5%, except beside narrow peaks and in dips. Those at the Fermi level are averaged over about 0.1 eV, so beside a steep edge they take in its tail.", "The rest of the states lies in shells that aren't named, such as most elements' outer s, or in no orbital, as between the atoms. Most metals' empty p shells aren't projected on, so their neighbours' counts and shares take in part of that weight.", "The d shell of La is wide enough to take in part of the neighbours' states, so its weight in the filled states and at the Fermi level can be too high.", "The f shell of La is empty in the free atom, so its count is mixed in from other states, and its weight in the filled states and at the Fermi level depends much on the projection."], "structure": {"cell": {"a": 6.652, "c": 5.235}, "sites": [["La", "2a", 0, 0, 0], ["Pd", "8h", 0.2972, 0.2972, 0], ["Cu", "4d", 0, 0.5, 0.25]], "relaxed_in": "r²SCAN", "starting_structure": "a calculated one from the Alexandria database"}, "values": {"filled_shells": {"La 5d": {"electrons_per_atom": 2.1, "centre_eV": -3.14, "lower_mark_eV": -4.8, "upper_mark_eV": -0.7}, "La 4f": {"electrons_per_atom": 0.2, "centre_eV": -2.46, "lower_mark_eV": -4.1, "upper_mark_eV": -1.0}, "Pd 4d": {"electrons_per_atom": 9.4, "centre_eV": -2.8, "lower_mark_eV": -4.3, "upper_mark_eV": -1.0}, "Cu 3d": {"electrons_per_atom": 9.8, "centre_eV": -2.38, "lower_mark_eV": -3.8, "upper_mark_eV": -1.3}}, "states_at_the_fermi_level_per_eV_per_atom": 0.38, "mean_states_per_eV_per_atom_in_ranges_from_the_fermi_level": {"−1.5 to 0 eV": 1.2, "−0.3 to 0 eV": 0.34, "0 to 0.3 eV": 0.42, "0 to 1.5 eV": 0.38}, "shares_at_the_fermi_level_percent": {"Pd 4d": 31, "La 5d": 19, "Cu 3d": 10, "La 4f": 1, "the rest": 37}, "states_at_the_fermi_level_per_eV_per_atom_of_its_element": {"La 5d": 0.51, "La 4f": 0.038, "Pd 4d": 0.21, "Cu 3d": 0.14}}, "ground_state": {"method": "r²SCAN", "program": "our DFT code", "energy_above_hull_meV_per_atom": 75, "magnetic_order": "none"}, "notes_on_the_results": {"notes": ["Within 1.5 eV of the Fermi level the density of states, per eV and atom and averaged over about 0.1 eV, is highest (2.50) at −0.90 eV. Within 1.5 eV of the Fermi level it is lowest (0.26) at +0.50 eV.", "The remaining notes are on the crystal's structure and ground state.", "The crystal's relaxation began in space group Immm with 7 atoms in the primitive cell, and ended within 0.03 Å of the higher symmetry of space group I4/mmm."]}, "run_times": {"this_property": ["Our DFT code, r²SCAN single point with density of states (7 atoms, 9×9×9 k-mesh, 16×16×16 k-mesh for the density of states): 23 s on 16 vCPUs (AMD EPYC)."]}}